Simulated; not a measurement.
{"formula": "BiRh2Se2", "space_group": "P2_1/m", "property": "band gap", "method": {"name": "HSE06, without phonons or spin–orbit coupling, but for the values that name the coupling", "program": "dft", "known_error": "In our tests HSE06 closed several narrow gaps, of up to 0.3 eV, and an optical one of 0.75 eV. A zero can also be false where the real crystal has a lower symmetry."}, "notes": ["The calculation keeps the crystal's symmetry, so it could miss a gap that needs orbitals or charges to order, or atoms to pair."], "structure": {"cell": {"a": 6.364, "b": 3.862, "c": 8.867, "beta": 103.92}, "sites": [["Bi", "2e", 0.0234, 0.25, 0.346], ["Rh", "2e", 0.6795, 0.25, 0.4908], ["Rh", "2e", 0.8538, 0.25, 0.8327], ["Se", "2e", 0.2225, 0.25, 0.0057], ["Se", "2e", 0.4682, 0.25, 0.6876]], "relaxed_in": "r²SCAN", "starting_structure": "a calculated one from the Alexandria database"}, "values": {"band_gap_eV": 0.0, "band_gap_with_spin_orbit_eV": 0.0}, "ground_state": {"method": "r²SCAN", "program": "dft", "energy_above_hull_meV_per_atom": 115, "band_gap_eV": 0.0, "band_gap_with_spin_orbit_eV": 0.0, "magnetic_order": "none"}, "notes_on_the_results": {"notes": ["When HSE06 is made self-consistent with spin–orbit coupling, there is still no gap."]}, "run_times": {"this_property": ["HSE06 single point with band energies (10 atoms, 72 k-points, bands at 9 k-points): 21 s on 16 vCPUs (AMD EPYC).", "HSE06 single point (10 atoms, 72 k-points): 15 s on 16 vCPUs (AMD EPYC).", "r²SCAN+SOC single point with band energies (10 atoms, 140 k-points, with a search for the band edges over many further k-points): 53 s on 16 vCPUs (Intel Xeon).", "HSE06+SOC single point with band energies (10 atoms, 72 k-points, bands at 2 k-points): 5.4 min on 32 vCPUs (Intel Xeon).", "Together these used 3.3 vCPU-hours."]}}